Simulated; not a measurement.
{"material": "amorphous SiO₂/largely crystalline HfO₂ with an oxide layer of 75% Ba and 25% Ge", "family": "dipole layers between amorphous silica and largely crystalline hafnia", "design": {"dopant": "Ba", "codopant": "Ge", "share": 25}, "added_cations_1e14_per_cm2": {"Ba": 5.44, "Ge": 1.81}, "method": "Learned potentials made this structure. NEP89 quenched the two films, and PET-MAD relaxed them, and then, with every mass set to 25 u, melted the middle of the stack at 5000 K, held it at 3200 K for 4.5 ps, cooled it to 1400 K in 9 ps and then to 100 K, and relaxed it. r²SCAN at 500 eV (PAW, Γ point, dipole correction) then relaxed it for up to 12 steps, towards 0.12 eV/Å. Atoms tagged 0 stayed where the potentials put them, and those tagged 2 moved as one body. The undoped stacks' and crystalline oxides' values were calculated beforehand in the DFT code, with the same PAW files. A threshold shift is the vacuum step of a blank, which is the same stack with a layer of HfO₂, less this stack's.", "check_against_measurements": "This method missed its check: for six elements, differences between mean shifts were 0.32 V off, where 0.25 was allowed and predicting no change gives 0.44. That supports a large change's direction, and not its size. The other quantities are unchecked. No measured shift was compared for Ba. No measured shift was compared for Ge.", "limits": "There is no silicon channel, gate metal or fixed charge, and the layer was put at the interface by hand. The potentials have no explicit long-range electrostatics. PET-MAD's energies favour large dipoles more than r²SCAN's do, so it probably exaggerates differences between layers. The slab's free faces can set its gap. The melt's height is fixed by an assumed volume for each oxide, which the added thickness mostly repeats.", "note": "This is one small glass. Its step scatters from glass to glass by 0.6 to 1.2 V, depending on the layer, so only the mean of many is a prediction. A state's shares are as the DFT code divides it among the atoms, and another division would give other shares.", "zero_of_the_shifts": "The blank only adds HfO₂ to HfO₂, which should shift nothing, yet its vacuum step lies 0.26 ± 0.05 V from that of the stack with no layer, for an unknown cause. So the zero of these shifts is unsure by about that much, and those from the blank were mostly more negative than the measured ones.", "threshold_shift_of_all_cells_V": {"mean": -1.152, "standard_error": 0.093, "cells": 126, "mean_from_the_stack_with_no_layer": -0.889}, "r2SCAN": {"vacuum_step_hafnia_less_silica_eV": -0.952, "slab_gap_eV": 4.036, "highest_filled_state_shares": {"O": 0.94, "Si": 0.05, "Hf": 0.0, "Ba": 0.01, "Ge": 0.0}, "lowest_empty_state_shares": {"O": 0.59, "Si": 0.05, "Hf": 0.21, "Ba": 0.07, "Ge": 0.08}, "threshold_shift_V": -0.607, "largest_force_left_eV_per_angstrom": 0.406, "dopants": {"Ba": {"effective_coordination_number": 5.57, "oxygen_bond_angstrom": 2.708, "share_of_its_oxygens_on_Si": 0.63, "share_of_its_oxygens_on_Hf": 0.37}, "Ge": {"effective_coordination_number": 3.94, "oxygen_bond_angstrom": 1.785, "share_of_its_oxygens_on_Si": 0.25, "share_of_its_oxygens_on_Hf": 0.62}}, "Si_O_Si_bridges": 42, "oxygens_on_one_Si": 12, "O_O_bonds": 0}, "structure_from_the_learned_potentials": {"cell_angstrom": [10.5, 10.5, 30.0], "elements": "O O Si O O O O Si Si O O Si O O O Si O O Si Si Si O O Si O O O Si O O Si Si O O O O O Si Si O O O Si Si O O Si O O Si O O O O O O O O O Si O Si Si O O O O Si Si O O Si O Hf O Hf O Hf Hf O O Hf Hf O O O O Hf O O O O O O O Hf O Hf O Hf O Hf O O Hf O O Hf O O O Hf O Hf O O O O O Hf O O O Hf O O O O Hf Hf O Hf Hf Hf O O O Hf O O O O O Hf O O O O O O O Ba Ba Ba Ba Ge O O O Ba Ba Ge", "tags": "011101000101001110010010000011001100010010101110111010100001101011110111112211121121222211222112111112122111222222221111121112121221121222211222111111111111111111", "positions_angstrom": [[2.293, 9.936, 7.397], [8.426, 0.229, 10.736], [7.19, 9.748, 11.12], [2.845, 5.522, 10.991], [10.026, 10.475, 7.602], [1.439, 9.807, 19.044], [7.614, 9.796, 6.294], [3.198, 8.731, 6.803], [0.568, 2.601, 8.87], [5.115, 1.517, 12.552], [9.346, 1.275, 5.505], [5.66, 0.211, 13.437], [1.461, 1.271, 8.878], [9.196, 4.045, 5.637], [5.802, 4.105, 12.405], [6.446, 6.719, 9.964], [5.807, 10.437, 10.767], [6.15, 9.936, 8.449], [1.002, 10.329, 8.297], [7.356, 4.295, 11.892], [3.392, 6.002, 7.679], [3.493, 7.612, 7.956], [8.31, 4.809, 13.059], [0.441, 7.893, 6.002], [5.853, 1.203, 6.487], [0.282, 7.858, 7.644], [1.754, 5.787, 7.746], [6.083, 5.442, 6.944], [8.77, 7.181, 15.789], [3.78, 0.577, 9.409], [0.398, 6.431, 8.454], [9.341, 2.633, 6.426], [7.228, 5.528, 10.765], [3.787, 3.136, 10.942], [2.081, 8.043, 5.731], [0.166, 2.857, 7.328], [4.703, 9.292, 6.321], [3.033, 4.247, 10.0], [6.062, 10.117, 6.833], [10.09, 9.16, 5.421], [4.954, 6.995, 10.54], [6.029, 2.026, 8.948], [3.554, 6.932, 11.35], [9.2, 10.286, 6.197], [0.819, 9.47, 9.701], [1.557, 3.7, 9.573], [3.956, 8.278, 14.037], [9.614, 5.577, 7.859], [5.243, 7.867, 14.97], [4.599, 3.041, 12.393], [9.726, 2.385, 9.713], [6.267, 6.156, 8.388], [3.782, 7.068, 12.942], [4.55, 5.86, 6.478], [4.38, 9.657, 13.232], [10.116, 6.56, 5.491], [7.469, 5.895, 6.171], [5.995, 3.833, 6.948], [8.076, 2.392, 7.406], [5.33, 0.567, 9.356], [5.779, 0.684, 14.941], [9.087, 5.544, 6.282], [9.067, 1.744, 11.061], [3.85, 4.76, 8.649], [6.992, 9.845, 12.793], [0.081, 8.368, 12.083], [7.263, 8.149, 10.53], [0.867, 8.187, 10.737], [6.465, 2.39, 7.43], [7.844, 2.815, 11.393], [0.405, 6.773, 10.003], [7.697, 7.206, 16.947], [6.498, 4.667, 20.946], [8.145, 0.724, 20.551], [4.724, 0.505, 22.569], [8.216, 1.767, 24.148], [9.299, 2.207, 17.494], [1.202, 5.933, 20.392], [2.998, 3.231, 18.886], [6.462, 2.918, 24.577], [2.917, 4.556, 20.886], [6.518, 8.761, 19.126], [9.962, 4.353, 23.046], [6.58, 1.796, 20.108], [4.723, 5.755, 22.564], [9.969, 0.476, 24.522], [1.212, 0.51, 22.565], [4.718, 7.014, 24.145], [3.523, 3.277, 13.579], [3.851, 5.734, 15.802], [9.971, 8.168, 24.575], [8.219, 8.483, 22.762], [4.72, 8.482, 22.757], [9.88, 7.083, 20.526], [6.436, 9.866, 20.953], [4.716, 1.767, 24.148], [2.914, 1.911, 20.559], [4.742, 5.637, 20.462], [1.201, 7.361, 18.79], [2.849, 4.183, 15.237], [1.127, 1.833, 18.581], [1.213, 1.768, 24.147], [0.954, 1.294, 15.722], [1.213, 3.234, 22.756], [1.215, 7.018, 24.142], [3.02, 9.865, 20.935], [8.209, 9.853, 19.101], [10.048, 3.36, 19.105], [6.472, 0.477, 24.52], [4.716, 3.229, 22.753], [2.965, 5.725, 24.507], [9.968, 9.605, 23.049], [8.211, 5.76, 22.565], [2.964, 4.348, 23.043], [8.213, 3.234, 22.758], [1.207, 5.758, 22.562], [6.498, 6.014, 16.814], [1.197, 4.52, 18.872], [3.983, 7.612, 17.728], [10.062, 8.709, 19.157], [3.114, 7.03, 20.538], [2.966, 8.165, 24.573], [10.141, 9.804, 17.337], [4.73, 0.8, 20.35], [8.426, 4.517, 18.847], [6.466, 5.725, 24.521], [9.997, 4.585, 20.886], [6.466, 8.167, 24.579], [2.983, 8.51, 19.27], [6.471, 9.6, 23.051], [8.224, 0.51, 22.567], [1.28, 0.719, 20.462], [8.203, 5.846, 20.326], [6.464, 4.352, 23.048], [4.415, 1.784, 18.583], [9.963, 2.919, 24.575], [2.966, 0.476, 24.516], [8.217, 7.015, 24.149], [2.965, 2.917, 24.573], [4.727, 9.723, 18.995], [10.07, 9.833, 20.88], [1.218, 8.485, 22.751], [9.962, 5.726, 24.517], [2.969, 9.601, 23.048], [9.855, 1.863, 20.444], [10.176, 1.67, 12.202], [3.024, 3.089, 16.828], [1.056, 4.786, 15.033], [2.694, 8.614, 14.94], [6.31, 7.025, 20.061], [8.421, 7.279, 18.464], [0.958, 7.189, 16.052], [2.443, 0.546, 11.433], [9.815, 2.966, 14.314], [6.454, 3.221, 17.765], [0.109, 0.995, 17.176], [2.516, 8.114, 10.946], [6.61, 8.44, 17.131], [4.484, 4.6, 18.8], [8.516, 7.359, 13.177], [3.603, 0.44, 16.277], [4.975, 6.928, 16.448]]}, "structure_after_r2SCAN": {"cell_angstrom": [10.5, 10.5, 30.0], "elements": "O O Si O O O O Si Si O O Si O O O Si O O Si Si Si O O Si O O O Si O O Si Si O O O O O Si Si O O O Si Si O O Si O O Si O O O O O O O O O Si O Si Si O O O O Si Si O O Si O Hf O Hf O Hf Hf O O Hf Hf O O O O Hf O O O O O O O Hf O Hf O Hf O Hf O O Hf O O Hf O O O Hf O Hf O O O O O Hf O O O Hf O O O O Hf Hf O Hf Hf Hf O O O Hf O O O O O Hf O O O O O O O Ba Ba Ba Ba Ge O O O Ba Ba Ge", "tags": "011101000101001110010010000011001100010010101110111010100001101011110111112211121121222211222112111112122111222222221111121112121221121222211222111111111111111111", "positions_angstrom": [[2.293, 9.936, 7.397], [8.533, 0.191, 10.5], [7.338, 9.694, 10.955], [2.951, 5.452, 11.044], [10.026, 10.475, 7.602], [2.034, 9.38, 18.491], [7.614, 9.796, 6.294], [3.198, 8.731, 6.803], [0.568, 2.601, 8.87], [5.319, 1.435, 12.467], [9.346, 1.275, 5.505], [6.038, 0.2, 13.326], [1.461, 1.271, 8.878], [9.196, 4.045, 5.637], [5.864, 4.057, 12.302], [6.535, 6.668, 9.943], [5.921, 10.362, 10.736], [6.15, 9.936, 8.449], [1.002, 10.329, 8.297], [7.434, 4.202, 11.823], [3.392, 6.002, 7.679], [3.493, 7.612, 7.956], [8.408, 4.675, 12.977], [0.441, 7.893, 6.002], [5.853, 1.203, 6.487], [0.282, 7.858, 7.644], [1.754, 5.787, 7.746], [6.083, 5.442, 6.944], [9.366, 6.68, 15.231], [3.798, 0.524, 9.523], [0.398, 6.431, 8.454], [9.341, 2.633, 6.426], [7.339, 5.47, 10.714], [3.904, 3.057, 10.808], [2.081, 8.043, 5.731], [0.166, 2.857, 7.328], [4.703, 9.292, 6.321], [3.076, 4.205, 9.996], [6.062, 10.117, 6.833], [10.09, 9.16, 5.421], [5.087, 6.942, 10.619], [6.029, 2.026, 8.948], [3.649, 6.888, 11.348], [9.2, 10.286, 6.197], [0.865, 9.457, 9.7], [1.583, 3.68, 9.597], [4.515, 8.114, 14.068], [9.614, 5.577, 7.859], [5.908, 7.405, 14.566], [4.731, 2.919, 12.238], [9.71, 2.456, 9.674], [6.267, 6.156, 8.388], [3.794, 7.127, 12.949], [4.55, 5.86, 6.478], [4.794, 9.58, 13.367], [10.116, 6.56, 5.491], [7.469, 5.895, 6.171], [5.995, 3.833, 6.948], [8.076, 2.392, 7.406], [5.342, 0.553, 9.389], [6.373, 0.778, 14.764], [9.087, 5.544, 6.282], [9.101, 1.69, 10.97], [3.85, 4.76, 8.649], [7.29, 9.794, 12.626], [0.363, 8.363, 12.143], [7.388, 8.097, 10.386], [1.0, 8.163, 10.714], [6.465, 2.39, 7.43], [7.845, 2.693, 11.34], [0.42, 6.776, 10.007], [8.402, 6.685, 16.475], [7.117, 4.296, 20.392], [8.754, 0.256, 19.984], [5.351, 0.112, 22.011], [8.843, 1.374, 23.59], [9.836, 1.81, 16.95], [1.832, 5.561, 19.848], [3.647, 2.947, 18.507], [7.089, 2.525, 24.019], [3.588, 4.201, 20.336], [7.002, 8.343, 18.574], [10.59, 3.96, 22.488], [7.215, 1.358, 19.538], [5.351, 5.362, 22.005], [10.596, 0.083, 23.964], [1.84, 0.117, 22.006], [5.345, 6.621, 23.587], [3.59, 3.073, 13.36], [4.389, 5.521, 15.554], [10.599, 7.775, 24.017], [8.847, 8.09, 22.204], [5.348, 8.089, 22.198], [10.557, 6.692, 20.015], [7.003, 9.461, 20.383], [5.344, 1.374, 23.59], [3.483, 1.516, 20.066], [5.427, 5.363, 19.874], [1.874, 6.938, 18.211], [3.2, 4.078, 15.029], [1.679, 1.375, 18.006], [1.841, 1.374, 23.589], [1.425, 0.976, 15.127], [1.84, 2.841, 22.197], [1.843, 6.625, 23.584], [3.64, 9.454, 20.365], [8.798, 9.326, 18.578], [10.647, 2.94, 18.587], [7.1, 0.084, 23.962], [5.343, 2.836, 22.195], [3.593, 5.332, 23.949], [10.596, 9.212, 22.49], [8.839, 5.367, 22.006], [3.592, 3.955, 22.485], [8.841, 2.84, 22.199], [1.835, 5.365, 22.004], [7.207, 5.5, 16.339], [1.807, 4.09, 18.406], [5.152, 6.976, 17.743], [10.675, 8.269, 18.634], [3.702, 6.682, 20.06], [3.594, 7.772, 24.015], [10.724, 9.397, 16.767], [5.339, 0.424, 19.817], [9.024, 4.06, 18.313], [7.094, 5.332, 23.963], [10.608, 4.177, 20.34], [7.094, 7.774, 24.02], [3.599, 8.114, 18.738], [7.099, 9.207, 22.493], [8.851, 0.116, 22.008], [1.872, 0.309, 19.894], [8.85, 5.416, 19.79], [7.092, 3.959, 22.489], [5.012, 1.477, 18.117], [10.591, 2.526, 24.017], [3.594, 0.083, 23.957], [8.845, 6.622, 23.591], [3.592, 2.524, 24.015], [5.278, 9.411, 18.391], [10.683, 9.429, 20.327], [1.846, 8.092, 22.193], [10.59, 5.333, 23.959], [3.597, 9.208, 22.49], [10.444, 1.437, 19.901], [10.241, 1.567, 12.074], [3.503, 2.863, 16.469], [1.397, 4.666, 14.933], [3.58, 8.384, 15.333], [7.087, 6.684, 19.635], [9.208, 6.731, 17.909], [1.336, 7.208, 15.368], [2.347, 0.57, 11.532], [10.106, 3.0, 14.195], [7.066, 2.715, 17.161], [0.634, 0.604, 16.604], [2.649, 8.041, 10.807], [7.366, 7.953, 16.604], [5.189, 4.209, 18.307], [8.609, 7.251, 12.932], [4.011, 0.387, 15.963], [5.714, 6.491, 16.129]]}, "run_times": ["melt and quench of 2 cells with the learned potential PET-MAD, 64 runs (162 atoms): 2,371 to 5,927 s each on 4 vCPUs (AMD EPYC, Intel Xeon).", "r²SCAN relaxation, 126 runs (162 atoms): 121 to 983 s each on 16 vCPUs (AMD EPYC, Intel Xeon).", "HSE06 single point, 4 runs (162 atoms): 377 to 1,024 s each on 16 vCPUs (AMD EPYC, Intel Xeon).", "r²SCAN relaxation (162 atoms): 635 s on 16 vCPUs (AMD EPYC)."]}